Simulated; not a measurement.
{"formula": "MgFeSnF6", "space_group": "C2", "property": "Mössbauer parameters", "of": {"nucleus": "119Sn"}, "method": {"name": "r²SCAN", "program": "dft", "known_error": "In our tests its isomer shifts missed 27 measured ones by 0.12 mm/s on average, and its splittings were typically a quarter off, and too large for tin(II)."}, "notes": ["The parameters are for atoms at rest. Velocities are for the γ ray of 23.87 keV. They are calculated without the U, on the structure and in the magnetic order that r²SCAN+U gave. The splitting has the sign of eQVzz, for the excited level's tabulated quadrupole moment Q of −132 mb (Stone, IAEA, INDC(NDS)-0833, 2021).", "The hyperfine field rests on the calculated magnetic order, leaves out its orbital and dipolar parts, and isn't given as a value. At Sb in Pd₂MnSb it was 15% too large (Phys. Rev. C 13, OSTI 7362589).", "The isomer shift is against CaSnO₃ or SnO₂, from the density at the nucleus by a straight line that is fitted to the measured shifts of 27 sites. How well it ranks similar crystals hasn't been tested.", "Spin–orbit coupling is left out, which can move the gradients at and beside Sn. In our tests it moved some heavy elements' by next to nothing, and Bi's in Bi₂Se₃ by over half.", "The gradients are those of the magnetic state, whose order, uneven filling of the orbitals or slight distortion can give a site a gradient or an asymmetry that the structure's symmetry forbids.", "The remaining notes are on the crystal's structure and ground state.", "In our tests on five chlorides and bromides, the gap in r²SCAN with a U was up to 1.5 eV too narrow. We have tested no fluoride, whose gap may be several eV too narrow.", "r²SCAN+U can choose the wrong magnetic order, or give one to a crystal that really has none."], "caution": "The crystal's structure or ground state is in some doubt; see the notes after the results.", "structure": {"cell": {"a": 5.291, "b": 9.518, "c": 5.058, "beta": 90.66}, "sites": [["Mg", "2a", 0, 0, 0], ["Fe", "2a", 0, 0.6723, 0], ["Sn", "2b", 0, 0.3463, 0.5], ["F", "4c", 0.1392, 0.8454, 0.7853], ["F", "4c", 0.1816, 0.1454, 0.798], ["F", "4c", 0.1842, 0.5092, 0.7716]], "relaxed_in": "r²SCAN+U (U = 2.5 eV on Fe)", "starting_structure": "a calculated one from the Alexandria database"}, "values": {"sites": {"Sn": {"isomer_shift_mm_per_s": 4.5, "quadrupole_splitting_mm_per_s": -0.12, "Vzz_1e21_V_per_m2": 1.46, "asymmetry": 0.38, "Vzz_axis": "along a", "contact_hyperfine_field_T": null}}}, "ground_state": {"method": "r²SCAN+U", "program": "dft", "energy_above_hull_meV_per_atom": 68, "magnetic_order": "ferromagnetic", "kind_of_order_is_decided_in_this_method": false}, "notes_on_the_results": {"notes": ["At Sn the calculation gives a contact hyperfine field of +2.1 T, counted as positive along the crystal's net spin moment.", "By Löwdin's projections, Sn's valence shell holds 1.94 s and 0.87 p electrons, of which the p orbital along the axis of Vzz holds 0.28 electrons, and the two across it 0.30 each on average. These counts move charge from anions to cations, so they compare only between sites with like neighbours, and to about 0.03 electron. In our tests an imbalance of under 0.2 electron followed the gradient poorly. In a few test crystals an s electron was worth about +3.6 mm/s of shift, and a p electron −0.4.", "The remaining notes are on the crystal's structure and ground state.", "The magnetic order is undecided, since the lowest states are too close to rank with confidence.", "The gap depends on the order: in r²SCAN+U and on the same k-points, another state, with opposed spins and no net moment, has a gap that is 0.09 eV wider.", "The electrons with a U may settle in several states, and this is the lowest that a search found in this cell."]}, "run_times": {"this_property": ["r²SCAN single point (9 atoms, 81 k-points, spin-polarised): 38 s on 4 vCPUs (AMD EPYC).", "r²SCAN single point, 2 runs (9 atoms, 300 k-points, spin-polarised): 32 to 34 s each on 16 vCPUs (AMD EPYC).", "r²SCAN single point with electric field gradients (9 atoms, 300 k-points, spin-polarised): 30 s on 16 vCPUs (AMD EPYC).", "Together these used 28 vCPU-minutes."]}}